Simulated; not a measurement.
{"step": "SiH2Cl* → SiH2* + Cl*", "face": "Mo₃Si(110)", "about": "Part of a network of reactions for the thermal atomic layer deposition of Mo3Si on itself. The slab was cut from the crystal at rev-vdW-DF2's lattice (a = 4.891 Å), and is 6.7 Å thick, with its lowest 44% of atoms held and Si outermost. In rev-vdW-DF2 it had the lowest surface energy of 15 endings of 5 low-index faces that aren't polar, each in its smallest cell, at chemical potentials midway between those of the film's equilibria with its two neighbouring solids. In rev-vdW-DF2's tests of this slab with Cl, CO and an adatom, a finer k-mesh than the energies' moved an energy of adsorption by up to 0.008 eV (0.5%), a wider cell (where the site was the same) by 0.005 eV (0.3%), and more held layers by 0.05 eV (3.1%), where the percentages are of those energies' mean size.", "method": "Plane-wave PAW DFT in our DFT code. rev-vdW-DF2 made the structures and vibrations, from starts that learned potentials proposed, and r²SCAN+rVV10, optB88-vdW and RPBE are single points on those structures. optB88-vdW is close kin to rev-vdW-DF2, so their agreement shows little, and RPBE has no dispersion, so it binds large fragments too weakly. A star marks what is adsorbed. Each fragment is alone in its cell on a clean face, where a film that grows is crowded and rough. Energies are electronic, with no zero-point energy unless they say so. The slab is Mo48Si24, with its lowest 32 atoms held, in a cell of 1.35 nm² by 22.5 Å, with a dipole correction. Its k-mesh is 2×2 shifted for structures and 3×3 shifted for energies, which are extrapolated from a Gaussian smearing of 0.2 eV. Each energy had a search for lower electronic states. rev-vdW-DF2's also tested for a magnet, and the other methods have spin only where it found one. Wavenumbers are with the slab held still, so by the reduced mass the stretch of a bond to one of its atoms is too low, by up to about half where that atom is much the lighter. Reactants and products are each at their lowest found, and apart, from runs that aren't among those timed here. Atoms count as bonded within 1.22 times the sum of their covalent radii plus 0.1 Å, and hollows of different stacking aren't told apart.", "search": "The learned potential PET-MAD began 18 scans and 40 guesses with the bonds half made, and refined the lowest, which it also tried at 24 other places. Another learned potential climbed from 32 copies of the lowest tops. DFT tried 2 of the lowest paths, and a lower one may exist. Moves between sites and conformers are taken to be faster than the step. One calculator jumped between all these structures, which is the likely cause of any warning on its trajectory's energy.", "known_errors": ["Against 15 barriers of small molecules on Ru, Rh, Ir and NiAl, derived from measurements (three are those of functionals that match molecular beams, one of them RPBE), the mean absolute error was 0.41 eV (46% of the mean size) in rev-vdW-DF2, 0.50 (55%) in r²SCAN+rVV10, 0.35 (39%) in optB88-vdW and 0.16 (18%) in RPBE. On average rev-vdW-DF2 put the 7 from the gas 0.56 eV (77%) too low, the 5 splittings on the surface 0.29 eV (31%) too low and the 3 recombinations 0.28 eV (22%) too high. In rev-vdW-DF2, 29 differences between them of over 0.2 eV (0.87 on average) were 58% off, and 86% had the right sign. So rev-vdW-DF2 missed our pass mark (0.2 eV and 25%, with differences under 50% off and 85% right in sign). RPBE met it. Trends between faces are barely tested. No measured case had a halogen, a precursor or a large ligand, or was on Mo or a silicide.", "A random 162 steps were searched again on PET-MAD alone, about three times as hard and from another seed. In rev-vdW-DF2 its top was over 0.1 eV lower (about 14% of a typical barrier) in 24, and that much higher in 11. Only 10 of the lower ones were converged saddles that lead to the products, and those were at most 0.5 eV lower.", "As a test of the program alone, VASP made r²SCAN+rVV10 single points on the same structures for 1099 steps of smaller fragments without spin. Its barriers differed from our DFT code's by a mean 0.004 eV (0.6% of their mean size), and by at most 0.03."], "outcome": "The top is a saddle that was converged on DFT's forces, with a negative curvature along its mode. DFT relaxations from its two sides gave the structures before and after it. Those could stop at 0.05 eV/Å, so either may be a shelf and no true minimum.", "top_above_the_reactants_eV": {"rev-vdW-DF2": 0.12, "r²SCAN+rVV10": 0.11, "optB88-vdW": 0.16, "RPBE": 0.19, "range": "0.08 eV, 55% of their mean size (0.05 eV without RPBE)"}, "reaction_energy_eV": {"rev-vdW-DF2": -0.08, "r²SCAN+rVV10": -0.1, "optB88-vdW": -0.04, "RPBE": 0.08, "range": "0.18 eV, of values near zero (0.06 eV without RPBE)", "signs": "differ, but only by RPBE's"}, "rates": {"about": "By transition-state theory, at kT/h over the highest in free energy of the top and the two sides, with no tunnelling, diffusion or count of equivalent paths. Where two fragments meet, a constant is per site, and is to be multiplied by both coverages. The adsorbate's atoms vibrate harmonically on a rigid slab, with imaginary modes and those under 50 cm⁻¹ raised to that, which understates the entropy of what is loosely bound.", "°C": [200, 300, 400], "forward": {"rev-vdW-DF2_zero_point_change_to_the_top_eV": -0.02, "rev-vdW-DF2_prefactor_over_the_top_at_300_°C_per_s": "1.9e+12", "log10_rate_constant_per_s": {"rev-vdW-DF2": [11.1, 11.4, 11.5], "r²SCAN+rVV10": [11.2, 11.4, 11.6], "optB88-vdW": [10.8, 11.0, 11.2], "RPBE": [10.4, 10.7, 11.0], "range": [0.8, 0.7, 0.6], "range_without_RPBE": [0.4, 0.4, 0.4]}}, "backward": {"rev-vdW-DF2_zero_point_change_to_the_top_eV": 0.01, "rev-vdW-DF2_prefactor_over_the_top_at_300_°C_per_s": "2.8e+12", "log10_rate_constant_per_s": {"rev-vdW-DF2": [10.2, 10.6, 10.9], "r²SCAN+rVV10": [10.1, 10.5, 10.8], "optB88-vdW": [10.2, 10.6, 10.9], "RPBE": [11.2, 11.4, 11.6], "range": [1.1, 0.9, 0.8], "range_without_RPBE": [0.1, 0.1, 0.1]}}}, "in_rev-vdW-DF2": {"apart": {"SiH2Cl*": "Si to 2 Mo and 2 Si; H to 1 Mo", "Cl*": "Cl to 1 Mo and 1 Si", "SiH2*": "Si to 2 Mo and 2 Si; H to 1 Mo"}, "along_the_path": {"before": {"eV_against_the_top_on_the_structures_mesh": -0.09, "parting_Si1–Cl4_Å": 2.15, "bonded": "Si to 2 Mo and 2 Si; H to 1 Mo"}, "top": {"eV_against_the_top_on_the_structures_mesh": 0.0, "parting_Si1–Cl4_Å": 2.54, "bonded": "Si to 2 Mo and 2 Si; H to 1 Mo; Cl to 1 Si"}, "after": {"eV_against_the_top_on_the_structures_mesh": -0.04, "parting_Si1–Cl4_Å": 3.11, "bonded": "Si to 2 Mo and 2 Si; H to 1 Mo; Cl to 1 Si"}}, "at_the_top": {"bonds_to_the_slab_Å": {"Si1–Mo(s)": [2.45, 2.64], "Si1–Si(s)": [2.58, 2.69], "H3–Mo(s)": [1.83], "Cl4–Si(s)": [2.31]}, "own_bonds_Å": {"Si1–H2": 1.5, "Si1–H3": 1.69, "Si1–Cl4": 2.54}, "bader_charge_e": -0.64, "bader_charges_e": {"Si1": 1.18, "H2": -0.6, "H3": -0.54, "Cl4": -0.68}, "work_function_eV": {"clean": 4.7, "with_it": 4.79}, "d_band_centre_of_the_bonded_atoms_when_clean_eV": -0.28, "largest_move_of_a_slab_atom_Å": 0.13, "wavenumbers_cm-1": "53i 77 139 202 239 322 559 610 629 1214 1510 2120", "structure_Å": "Si1 0.00 0.00 1.53; H2 -0.54 -0.05 2.92; H3 -0.45 1.61 1.35; Cl4 2.23 0.91 2.34; Mo(s) 0.45 -1.32 -0.49; Mo(s) -0.38 1.67 -0.48; Si(s) -2.00 -0.53 -0.01; Si(s) 2.07 0.83 0.04"}}, "run_times": ["a search for a fragment's poses with the learned potential PET-MAD (76 atoms): 143 s on 16 vCPUs (AMD EPYC).", "a search for a step's saddles with the learned potential PET-MAD (76 atoms): 860 s on 16 vCPUs (AMD EPYC).", "rev-vdW-DF2 search for a saddle and its ends in our DFT code, with the learned potential PET-MAD choosing the steps (76 atoms): 566 s on 16 vCPUs (AMD EPYC).", "rev-vdW-DF2 relaxation of a slab in our DFT code (72 atoms): 31 s on 16 vCPUs (AMD EPYC).", "rev-vdW-DF2 single point on a slab in our DFT code, with a search for lower electronic states, 3 runs (72 to 76 atoms): 19 to 562 s each on 16 vCPUs (AMD EPYC).", "r²SCAN+rVV10 single point on a slab in our DFT code, with a search for lower electronic states, 2 runs (72 to 76 atoms): 95 to 222 s each on 16 vCPUs (AMD EPYC).", "optB88-vdW single point on a slab in our DFT code, with a search for lower electronic states, 2 runs (72 to 76 atoms): 30 to 74 s each on 16 vCPUs (AMD EPYC).", "RPBE single point on a slab in our DFT code, with a search for lower electronic states, 2 runs (72 to 76 atoms): 39 to 53 s each on 16 vCPUs (AMD EPYC).", "searches for saddles and their ends with a learned potential, and not DFT (76 atoms): 16 s on one shared H100.", "rev-vdW-DF2 force constants of an adsorbate by finite differences in our DFT code (76 atoms): 410 s on 16 vCPUs (AMD EPYC)."]}